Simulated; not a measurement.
{"step": "Si• + NH₃ → Si–NH₂ + H", "site": "a dangling bond on Si, backed by three Si", "place": "0.9 Å into the Si from interface 1, the upper (001) face of Si under Al₂O₃", "stack": "Al₂O₃ on Si(001)", "series": ["a molecule that passivates one dangling bond and frees an H atom (at H108, a dangling bond on Si, backed by three Si) in a stack of Al₂O₃ on Si(001), by the molecule", "the step X• + NH₃ → X–NH₂ + H (X is the site's own atom), at the dangling bonds in a stack of Al₂O₃ on Si(001)"], "model": "The clean cell has 255 atoms and is 10.9 × 10.9 Å in the plane. It repeats 17 Å of Si and 15 Å of amorphous Al₂O₃, with no vacuum. The cell is a periodic stack of 17 Å of Si(001), at its own r²SCAN lattice in the plane, and 15 Å of amorphous Al₂O₃, of about 3.2 g/cm³. The channel's two faces have 24 Si–O and 4 Si–H bonds, and 2 Si–Si between their own atoms. The film has just enough oxygen to close every shell. The learned potentials NEP89 and PET-MAD melted the film and cooled it over about 110 ps, with restraints that kept the faces' chosen bonds, the layers and a small dipole, and kept it from crystallising. It was chosen from several such quenches for a clean gap and a weak field in the channel, in r²SCAN. r²SCAN made and undid 12 defects in it, to let it settle, and relaxed its atoms and its period. A real interface has many local structures, and this is only one model. The disorder of so small a cell leaves a built-in field of about 0.7 V/nm in the film, in HSE06, which shifts its levels with depth.", "method": "Plane-wave PAW DFT in our DFT code, with waves that fade out about a cutoff of 510 eV and end at 561, the one k-point (¼, ¼, ¼) and 0.01 eV of Gaussian smearing. A model of springs sketched routes for this step, with its possible partners and the sides from which they meet. PET-MAD and another learned potential followed those, and proposed 4 routes. The meta-GGA r²SCAN took a single point at each one's top, and relaxed the ends of each, with all atoms free in a fixed lattice. It ran a climbing-image nudged elastic band of five inner images on 2 of them, and the one with about the lowest top is given, with a preference for the named bonds and for low ends. The screened hybrid HSE06 then relaxed that route's ends and band again. The values in the double range-separated hybrid HISS and the long-range corrected hybrid LC-ωPBE are single points on HSE06's structures. The values in r²SCAN+rVV10 and the GGA RPBE are single points on r²SCAN's structures. The periodic images of each stage's fitted dipole are removed by this study's own model of layered dielectrics. Every functional's start, top and end were solved with a search for lower electronic states. This is one step at one site of one model, and another mechanism can be lower. The energies have no vibrations, tunnelling or temperature.", "known_errors": "Against 10 measured activation energies of H₂'s reaction with dangling bonds and of the H's loss, with zero-point terms, HSE06 was 0.35 eV off on average (16% of their size). That missed our marks, but beat predicting no change between like cases. The others' mean misses were: HISS 0.36 eV (17%), r²SCAN 0.39 eV (18%). At the Si and Ge of a channel, its barriers counted from H₂ in the gas were on average 0.33 eV too low (21%), and its energies to free an H atom 0.48 eV too high (18%). Some of the measured barriers count from H₂ dissolved in the oxide, which could move that first error by 0.1 eV (6%) either way. Those are all in Si, SiGe, SiC or SiO₂, and no other material's, passivant's or step's energy was checked. In 162 cases drawn at random, a wider search from another seed found a top over 0.1 eV lower in r²SCAN for 11, by up to 1.05 eV (65% of its barrier). In 124 cases, VASP's r²SCAN barrier on the same structures differed by 0.01 eV on average (0.9%). A site alone was relaxed once from the clean stack's structure, with no search for lower forms. ", "notes": ["In HSE06 and r²SCAN the step between the relaxed ends differs from its name, as Si97–Si98 also breaks and Si97–N256 is bonded at both ends.", "In HSE06 and r²SCAN the H that is given off ends bonded to Si97, and not as a free atom.", "In HSE06, HISS, LC-ωPBE, r²SCAN, r²SCAN+rVV10 and RPBE the end has spin or a change of bonds elsewhere in the stack. Its energy then depends on this thin cell, so no barrier or reaction energy uses it."], "conventions": "The reaction energy is the end's less the start's. Each is this route's own local minimum, with the reactants or the products side by side, and their lowest form can lie well under it. Atoms keep their numbers in the clean stack, but for added ones and the site's own H, which follow those, and z runs across the layers. Each near atom is given in one periodic image, so a bond may cross the cell's edge. An IAO charge is an atom's charge in our DFT code's intrinsic atomic orbitals.", "bonds_in_HSE06": {"broken": ["Si97–Si98", "N256–H259"], "formed": ["Si97–H259", "Al127–N256", "Al137–O216"]}, "barrier_eV": {"HSE06": 1.91, "HISS": 2.02, "LC-ωPBE": 1.85, "r²SCAN": 1.73, "r²SCAN+rVV10": 1.72, "RPBE": 1.72}, "eV over the neutral dangling bond alone and NH₃ in the gas": {"start": {"HSE06": -0.17, "HISS": -0.15, "LC-ωPBE": 0.12, "r²SCAN": -0.3, "r²SCAN+rVV10": -0.58, "RPBE": 0.42}, "top": {"HSE06": 1.75, "HISS": 1.87, "LC-ωPBE": 1.96, "r²SCAN": 1.43, "r²SCAN+rVV10": 1.14, "RPBE": 2.14}}, "agreement_of_the_functionals": {"spread_of_the_barrier": "0.30 eV, or 16% of HSE06's barrier"}, "paths": {"HSE06": {"distance_along_it_angstrom": [0.0, 1.54, 2.87, 3.82, 4.9, 5.77, 7.16], "uncorrected_energy_eV": [0.0, 1.88, 0.97, 0.81, 0.89, 0.89, 0.33], "lengths_angstrom": {"Si97–Si98": [2.38, 2.47, 2.41, 2.39, 2.37, 2.5, 3.57], "Si97–H259": [2.4, 2.82, 3.27, 3.18, 2.38, 1.67, 1.5], "Al127–N256": [3.03, 3.22, 2.13, 1.99, 1.98, 1.97, 1.99], "Al137–O216": [2.97, 2.9, 2.49, 2.04, 2.03, 2.03, 2.05], "N256–H259": [1.02, 1.67, 2.93, 3.21, 2.64, 2.45, 2.53]}}, "r²SCAN": {"distance_along_it_angstrom": [0.0, 1.02, 1.8, 3.17, 4.28, 5.57, 7.03], "uncorrected_energy_eV": [0.0, 0.11, 1.7, 0.87, 0.8, 0.87, 0.25], "lengths_angstrom": {"Si97–Si98": [2.38, 2.4, 2.48, 2.42, 2.39, 2.48, 3.63], "Si97–H259": [2.4, 2.44, 2.85, 3.24, 3.11, 1.76, 1.5], "Al127–N256": [3.04, 3.24, 3.25, 2.17, 1.99, 1.97, 1.99], "Al137–O216": [2.96, 2.99, 2.89, 2.46, 2.06, 2.07, 2.08], "N256–H259": [1.02, 1.02, 1.67, 2.92, 3.28, 2.47, 2.52]}}}, "hydrogen's_vibrations_in_r²SCAN": {"moving_atoms_with_all_others_held": ["H259"], "harmonic_modes_per_cm": {"start": [965, 1099, 3356], "top": ["877i", 737, 828], "end": [716, 818, 2070]}, "zero_point_energy_to_add_eV": {"barrier": {"H": -0.239, "D": -0.169}, "reverse_barrier": {"H": -0.126, "D": -0.089}, "reaction_energy": {"H": -0.113, "D": -0.08}}}, "rates": {"about": "Estimates as (kT/h) exp(−barrier/kT), with any zero-point term above, and with no entropy or tunnelling. They are for atoms that already lie as at that end, so the supply of a reactant isn't in them. A barrier under 0.15 eV has none, nor has a path with no top between its ends, or an end that is held or that lies over a dip. The isotope ratio is from the harmonic partition functions of the modes above. An error of 0.1 eV is a factor of 18 at 125 °C, and of 6 at 400 °C.", "forward at 125 °C": {"log10_per_second": {"HSE06": -8.2, "HISS": -9.6, "LC-ωPBE": -7.5, "r²SCAN": -6.0, "r²SCAN+rVV10": -5.8, "RPBE": -5.8}, "spread_in_decades": 3.8, "rate_over_that_with_D_for_every_moving_H": 7.2}, "forward at 400 °C": {"log10_per_second": {"HSE06": 0.6, "HISS": -0.2, "LC-ωPBE": 1.1, "r²SCAN": 2.0, "r²SCAN+rVV10": 2.1, "RPBE": 2.1}, "spread_in_decades": 2.3, "rate_over_that_with_D_for_every_moving_H": 3.1}}, "electrons_in_HSE06": {"gap of Si, eV": 1.13, "start": {"iao_charges": {"N256": -0.7, "H257": 0.32, "H258": 0.32, "H259": 0.32, "Si97": 0.22}, "hirshfeld_spins": {"Si97": 0.12, "Si98": 0.08, "Si91": 0.04, "Si94": 0.04}, "localised orbitals over the valence edge of Si": [{"eV": 1.12, "spin": "up", "filling": 1.0, "largest_shares": {"Si97": 0.11, "Si98": 0.08, "Si94": 0.04, "Si91": 0.04}}]}, "top": {"iao_charges": {"N256": -0.77, "H257": 0.3, "H258": 0.31, "H259": 0.04, "Si97": 0.35}, "hirshfeld_spins": {"H259": 0.17, "Si96": 0.11, "Si88": 0.11, "N256": 0.09}, "localised orbitals over the valence edge of Si": [{"eV": 0.53, "spin": "up", "filling": 1.0, "largest_shares": {"H259": 0.16, "Si88": 0.12, "Si96": 0.07, "Si104": 0.07}}]}, "end": {"iao_charges": {"N256": -0.81, "H257": 0.32, "H258": 0.32, "H259": -0.15, "Si97": 0.52}, "hirshfeld_spins": {"Si98": 0.43, "O109": 0.07, "Si90": 0.07}}}, "ends_in_HSE06": {"start": [{"atom": "N256", "bonds_angstrom": {"H259": 1.016, "H257": 1.027, "H258": 1.06, "Si97": 1.862}, "bond_angles_degrees": [106.2, 106.7, 107.9, 109.1, 110.6, 115.8]}, {"atom": "H257", "bonds_angstrom": {"N256": 1.027}}, {"atom": "H258", "bonds_angstrom": {"N256": 1.06}}, {"atom": "H259", "bonds_angstrom": {"N256": 1.016}}, {"atom": "Si97", "bonds_angstrom": {"N256": 1.862, "Si94": 2.3, "Si91": 2.303, "Si98": 2.379}, "bond_angles_degrees": [96.4, 97.6, 106.0, 106.4, 122.4, 129.7]}], "end": [{"atom": "N256", "bonds_angstrom": {"H258": 1.015, "H257": 1.027, "Si97": 1.764, "Al127": 1.985}, "bond_angles_degrees": [98.0, 103.7, 105.1, 105.2, 107.3, 134.2]}, {"atom": "H257", "bonds_angstrom": {"N256": 1.027}}, {"atom": "H258", "bonds_angstrom": {"N256": 1.015}}, {"atom": "H259", "bonds_angstrom": {"Si97": 1.503}}, {"atom": "Si97", "bonds_angstrom": {"H259": 1.503, "N256": 1.764, "Si91": 2.298, "Si94": 2.3}, "bond_angles_degrees": [99.0, 99.1, 101.3, 111.1, 111.8, 128.6]}]}, "near_atoms_in_HSE06_angstrom": {"start": {"H259": [-0.22, 1.02, 0.51], "N256": [0.32, 1.79, 0.89], "Si96": [-0.56, -1.84, -0.99], "H258": [1.03, 1.39, 1.57], "H257": [-0.34, 2.35, 1.45], "Si104": [-2.23, -0.72, 0.36], "O115": [-1.69, -0.05, 1.75], "Si83": [0.73, -0.52, -2.53], "Si97": [1.17, 2.69, -0.5], "Si91": [2.25, 0.87, -1.42], "Si95": [-3.39, 0.89, -0.96], "O216": [2.16, 1.32, 2.62], "Al249": [-1.55, 0.8, 3.31], "O213": [0.55, -1.57, 3.44], "Si86": [-2.01, 2.26, -2.41], "Si80": [-0.63, 0.9, -3.82], "Si94": [-0.68, 3.84, -1.24], "Al214": [1.6, 0.0, 3.72], "O245": [-1.37, 2.69, 2.93], "O139": [0.01, 0.83, 4.14], "Al127": [2.44, 3.03, 2.66], "O107": [-3.17, 3.47, 0.83], "Si82": [3.64, 2.23, -2.67], "Al202": [-3.13, 2.99, 2.72], "Si98": [2.85, 4.33, -0.11], "O205": [1.07, 4.14, 2.96], "Al137": [4.49, -0.52, 2.76], "Si102": [-2.21, 4.84, 0.34], "Al169": [-0.31, 3.71, 3.96], "O109": [2.95, 4.46, 1.56], "Si81": [0.7, 5.09, -2.66]}, "top, those over 0.1 Å from the start": {"H259": [0.0, 0.0, 0.0], "N256": [0.34, 1.47, 0.72], "Si96": [-0.46, -1.57, -0.83], "H258": [0.99, 1.13, 1.44], "H257": [-0.48, 1.84, 1.18], "Si104": [-2.31, -0.69, 0.43], "O115": [-1.85, -0.05, 1.84], "Si97": [1.13, 2.55, -0.43], "Si91": [2.32, 0.88, -1.49]}, "end, those over 0.1 Å from the start": {"H259": [-0.51, 0.97, -0.48], "N256": [0.8, 2.1, 1.37], "H258": [0.84, 1.13, 1.65], "H257": [-0.06, 2.47, 1.77], "Si104": [-2.14, -0.66, 0.35], "Si97": [0.57, 2.02, -0.38], "O216": [2.6, 1.0, 2.79], "Al214": [1.63, -0.14, 3.8], "O139": [0.11, 0.85, 4.08], "Al127": [2.26, 2.78, 2.53], "Si98": [3.06, 4.56, -0.21], "O205": [1.12, 4.1, 3.11], "Al137": [4.21, -0.28, 2.8], "O109": [2.71, 4.36, 1.38], "Si81": [0.78, 5.07, -2.6]}}, "other_routes_in_r²SCAN": ["Its top lies 0.07 eV over the given one's, and in it Si97–N256 doesn't change as named."], "run_times": ["r²SCAN relaxation in our DFT code (255 atoms): 63 s on 16 vCPUs (AMD EPYC).", "r²SCAN single point with a search for lower states in our DFT code, 2 runs (254 to 255 atoms): 123 to 322 s each on 16 vCPUs (AMD EPYC, Intel Xeon).", "sketches of the reaction's routes from a model of springs: 4 s on 2 vCPUs (Intel Xeon).", "searches for saddles and their ends with a learned potential, and not DFT (258 atoms): 51 s on one shared H100.", "r²SCAN single point in our DFT code, 4 runs (258 atoms): 56 to 187 s each on 16 vCPUs (AMD EPYC, Intel Xeon).", "r²SCAN relaxation of a reaction's end in our DFT code, 9 runs (254 to 258 atoms): 95 to 846 s each on 16 vCPUs (AMD EPYC, Intel Xeon, Intel Xeon 6975P-C, Intel Xeon Platinum 8488C).", "search of the reaction's routes with the learned potential PET-MAD (258 atoms): 946 s on 16 vCPUs (AMD EPYC).", "r²SCAN elastic band in our DFT code, 2 runs (258 atoms): 2,735 to 4,782 s each on 16 vCPUs (AMD EPYC, Intel Xeon).", "r²SCAN single point with a search for lower states in our DFT code, 3 runs (258 atoms): 13 to 14 s each on one H100.", "HSE06 relaxation in our DFT code (255 atoms): 289 s on 16 vCPUs (AMD EPYC).", "HSE06 single point with a search for lower states in our DFT code (255 atoms): 433 s on 32 vCPUs (AMD EPYC).", "HSE06 relaxation of a reaction's end in our DFT code, 2 runs (258 atoms): 20 to 22 s each on one H100.", "HSE06 elastic band in our DFT code (258 atoms): 260 s on one H100.", "HSE06 single point with a search for lower states in our DFT code, 3 runs (258 atoms): 37 to 45 s each on one H100.", "HSE06 relaxation of a reaction's end in our DFT code (254 atoms): 20 s on one H200.", "HSE06 single point with a search for lower states in our DFT code (254 atoms): 28 s on one H200.", "HISS single point with a search for lower states in our DFT code, 3 runs (258 atoms): 49 to 58 s each on one H100.", "HISS single point with a search for lower states in our DFT code (255 atoms): 512 s on 32 vCPUs (AMD EPYC).", "HISS single point with a search for lower states in our DFT code (254 atoms): 44 s on one H200.", "RPBE single point with a search for lower states in our DFT code, 3 runs (258 atoms): 12 to 15 s each on one H100.", "RPBE single point with a search for lower states in our DFT code, 2 runs (254 to 255 atoms): 116 to 220 s each on 16 vCPUs (AMD EPYC, Intel Xeon).", "r²SCAN+rVV10 single point with a search for lower states in our DFT code, 3 runs (258 atoms): 13 to 15 s each on one H100.", "r²SCAN+rVV10 single point with a search for lower states in our DFT code, 2 runs (254 to 255 atoms): 167 to 202 s each on 16 vCPUs (AMD EPYC, Intel Xeon).", "LC-ωPBE single point with a search for lower states in our DFT code, 3 runs (258 atoms): 91 to 108 s each on one H100.", "LC-ωPBE single point with a search for lower states in our DFT code, 2 runs (254 to 255 atoms): 66 to 74 s each on one H200.", "r²SCAN displacements of hydrogen in our DFT code, 3 runs (258 atoms): 275 to 555 s each on 16 vCPUs (AMD EPYC, Intel Xeon)."]}